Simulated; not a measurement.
{"formula": "La4Bi2S9", "space_group": "Pnma", "property": "point defect", "of": {"defect": "Mg on La's site", "site": ["La", "4c", 0.3206, 0.25, 0.2674]}, "method": {"name": "r²SCAN+rVV10 supercell at one k-point, searched from several starting structures in PBEsol, corrected for its size, and set against HSE06's band edges", "program": "VASP 6.6.1, with our DFT code for the band edges and the permittivity, and pydefect 0.10.1 for the correction", "known_error": "Twenty-four acceptors' levels were 0.26 eV from measured ones on average, and mostly too deep; formation energies were 0.5 eV off for Schottky and Frenkel pairs, nearly all in halides, and a like calculation of neutral oxygen vacancies was 0.8 eV off."}, "notes": ["This Mg has no valence electron left to give once the defect's charge is −1, so at +1 the further holes are on the host's atoms. Only the nearest neighbours are listed, so longer bonds may be left out."], "caution": "Some of these results are doubtful; see the notes after them.", "structure": {"cell": {"a": 28.467, "b": 4.025, "c": 12.907}, "sites": [["La", "4c", 0.0509, 0.25, 0.2444], ["La", "4c", 0.1866, 0.25, 0.1124], ["La", "4c", 0.3075, 0.25, 0.9319], ["La", "4c", 0.3206, 0.25, 0.2674], ["Bi", "4c", 0.0606, 0.25, 0.5742], ["Bi", "4c", 0.4344, 0.25, 0.4445], ["S", "4c", 0.1341, 0.25, 0.9013], ["S", "4c", 0.1453, 0.25, 0.322], ["S", "4c", 0.1574, 0.25, 0.598], ["S", "4c", 0.2558, 0.25, 0.7358], ["S", "4c", 0.2687, 0.25, 0.469], ["S", "4c", 0.3881, 0.25, 0.6286], ["S", "4c", 0.4396, 0.25, 0.2115], ["S", "4c", 0.4602, 0.25, 0.9049], ["S", "4c", 0.4987, 0.25, 0.6119]], "relaxed_in": "r²SCAN+rVV10", "starting_structure": "a calculated one from the Materials Project"}, "values": {"host_band_gap_eV": 1.71, "stable_charges": [1, -1], "transition_levels": [{"charges": "+1/-1", "above_valence_band_eV": 0.36, "below_conduction_band_eV": 1.34}], "formation_energy_with_fermi_level_at_valence_band_top_eV": {"+1": 1.39, "-1": 2.11}, "formation_energy_with_fermi_level_in_mid_gap_eV": 1.26, "growth_for_these_energies": {"favours_the_defect": "most", "chemical_potentials_from_elements_at_0_K_eV": {"Mg": -2.98, "La": -5.72}, "in_equilibrium_with": ["the phases into which the crystal would decompose, in its place", "solid La₂S₃ from the Materials Project", "solid LaS₂ from the Materials Project", "solid MgS from the Materials Project"]}}, "ground_state": {"method": "r²SCAN+rVV10", "program": "our DFT code", "energy_above_hull_meV_per_atom": 13, "magnetic_order": "none"}, "notes_on_the_results": {"notes": ["Charges from +1 to −1 were calculated, in a supercell of 180 atoms whose images lie 12.1 Å apart. There, at one mean-value k-point, away from Γ, VASP relaxed eleven defect structures with PBEsol, and then, with r²SCAN+rVV10, the best at each charge that the defect held. A relaxation stops, often at its first step in the second functional, once it is predicted to gain under 4 meV more in the first or 8 meV in the second, and that gain is counted. One that runs out of steps may have up to 50 meV left. The size correction (after Kumagai and Oba) uses a static permittivity of 23 to 30 by axis. Of three sites it is on the one that is lowest at a charge of −1, by 0.04 and 0.45 eV in PBEsol. Its other charges were started only there, and on another site its levels may differ. Of the four sites that La has, only three were calculated.", "Aligned by the mean electrostatic potential, HSE06's valence-band top lies 0.32 eV below r²SCAN+rVV10's, and its conduction-band bottom 0.12 eV above r²SCAN+rVV10's, whose gap is 1.27 eV with the supercell's settings. These values leave out spin–orbit coupling, which narrows the ground state's gap by 0.03 eV. Unless it is said below, a deep level stays put while those edges move, so its depth changes by that edge's shift.", "The level (+1/−1) takes more than one electron at once (negative U), and there the charge 0 lies 0.24 eV higher with its hole self-trapped (and its self-interaction taken out).", "At a charge of −1, it has 5 S at 2.43 to 2.89 Å, where La had 8 S at 2.95 to 3.46 Å (of which 3 S are now 3.75 to 4.39 Å away), and lies 0.8 Å off the site. At a charge of +1, it has 6 S at 2.50 to 3.66 Å, where La had 8 S at 2.95 to 3.46 Å (of which 2 S are now 3.46 to 3.49 Å away), and lies 0.7 Å off the site, and one S atom has moved 1.3 Å towards the defect's site, and two S have formed a bond of 2.12 Å.", "These energies put the crystal 13 meV per atom above its competing phases of other formulas, which is within the functional's error, so it is taken as level with them, which narrows the chemical potentials' range or fixes them.", "Much of the conduction-band bottom lies on La, whose 4f levels r²SCAN+rVV10 misplaces, so the defect's levels are less sure than usual. Not every starting structure settled in the search for a distortion that traps a hole at a charge of −1, so a lower state at a charge of 0 may have been missed.", "These further numbers aren't settled. The distortion that traps the hole costs 0.28 eV, so that its light would peak at 1.30 eV.", "With the Fermi level at the valence-band top, the formation energy is 1.99 eV at a charge of 0. By these runs that charge is never stable.", "The remaining notes are on the crystal's structure and ground state.", "Spin–orbit coupling narrows the gap in r²SCAN+rVV10 little, if at all. In our tests on such compounds of Pb, Bi or Po, that gap was typically 20 to 30% narrower than HSE06's, which may itself be too wide."]}, "run_times": {"this_property": ["Our DFT code, r²SCAN single point, 2 runs (60 atoms): 23 s (10 k-points) and 47 s (28 k-points) on 16 vCPUs (AMD EPYC).", "Our DFT code, r²SCAN single point with band energies, 2 runs (60 atoms, 10 k-points): 35 s (bands at 9 k-points) and 99 s (bands at 40 k-points) on 16 vCPUs (AMD EPYC).", "Our DFT code, HSE06 single point (60 atoms, 6 k-points): 12 min on 32 vCPUs (AMD EPYC).", "Our DFT code, r²SCAN single point with band energies (60 atoms, 21 k-points, bands at 4 k-points): 21 s on 16 vCPUs (AMD EPYC).", "Our DFT code, r²SCAN DFPT Γ-point phonons, permittivity and Born charges with their ground state (60 atoms, 16 k-points, further k-points of its own for the field's response): 15 min on 16 vCPUs (AMD EPYC).", "pydefect, finite-size charge corrections, 18 runs: 3 to 13 s each on 4 vCPUs, summing to 95 s.", "Its runs, timed or not, include those on the perfect crystal, and any on an element, but not those behind its hull of competing phases."]}}